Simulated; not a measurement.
{"step": "Al(Me-amd)Cl* → AlCl* + Me-amd*", "abbreviations": {"Me-amd": "N,N'-dimethylacetamidinate, C4H9N2"}, "face": "NiAl(110)", "about": "Part of a network of reactions for the thermal atomic layer deposition of NiAl on itself. The slab was cut from the crystal at rev-vdW-DF2's lattice (a = 2.881 Å), and is 6.2 Å thick, with its lowest 50% of atoms held and Al and Ni outermost. In rev-vdW-DF2 it had the lowest surface energy of 8 endings of 5 low-index faces that aren't polar, each in its smallest cell, at chemical potentials midway between those of the film's equilibria with its two neighbouring solids. In rev-vdW-DF2's tests of this slab with Cl, CO and an adatom, a finer k-mesh than the energies' moved an energy of adsorption by up to 0.02 eV (1.2%), a wider cell (where the site was the same) by 0.01 eV (1.1%), and more held layers by 0.04 eV (2.9%), where the percentages are of those energies' mean size.", "method": "Plane-wave PAW DFT in our DFT code. rev-vdW-DF2 made the structures and vibrations, from starts that learned potentials proposed, and r²SCAN+rVV10, optB88-vdW and RPBE are single points on those structures. optB88-vdW is close kin to rev-vdW-DF2, so their agreement shows little, and RPBE has no dispersion, so it binds large fragments too weakly. A star marks what is adsorbed. Each fragment is alone in its cell on a clean face, where a film that grows is crowded and rough. Energies are electronic, with no zero-point energy unless they say so. The slab is Al32Ni32, with its lowest 32 atoms held, in a cell of 0.94 nm² by 25 Å, with a dipole correction. Its k-mesh is 2×2 shifted for structures and 3×3 for energies, which are extrapolated from a Gaussian smearing of 0.2 eV. Each energy had a search for lower electronic states. rev-vdW-DF2's also tested for a magnet, and the other methods have spin only where it found one. Wavenumbers are with the slab held still, so by the reduced mass the stretch of a bond to one of its atoms is too low, by up to about half where that atom is much the lighter. Reactants and products are each at their lowest found, and apart, from runs that aren't among those timed here. Atoms count as bonded within 1.22 times the sum of their covalent radii plus 0.1 Å, and hollows of different stacking aren't told apart.", "search": "The learned potential PET-MAD began 32 scans, and refined the lowest, which it also tried at 24 other places. Another learned potential climbed from 32 copies of the lowest tops. DFT tried 1 of the lowest paths, and a lower one may exist. Moves between sites and conformers are taken to be faster than the step. One calculator jumped between all these structures, which is the likely cause of any warning on its trajectory's energy.", "known_errors": ["Against 15 barriers of small molecules on Ru, Rh, Ir and NiAl, derived from measurements (three are those of functionals that match molecular beams, one of them RPBE), the mean absolute error was 0.41 eV (46% of the mean size) in rev-vdW-DF2, 0.50 (55%) in r²SCAN+rVV10, 0.35 (39%) in optB88-vdW and 0.16 (18%) in RPBE. On average rev-vdW-DF2 put the 7 from the gas 0.56 eV (77%) too low, the 5 splittings on the surface 0.29 eV (31%) too low and the 3 recombinations 0.28 eV (22%) too high. In rev-vdW-DF2, 29 differences between them of over 0.2 eV (0.87 on average) were 58% off, and 86% had the right sign. So rev-vdW-DF2 missed our pass mark (0.2 eV and 25%, with differences under 50% off and 85% right in sign). RPBE met it. Trends between faces are barely tested. No measured case had a halogen, a precursor or a large ligand, or was on Mo or a silicide.", "In all 26 whole reactions that were checked against tabulated enthalpies (of metal halides, carbonyls and RuO₄), all four methods put the way from the gaseous precursor to the film too far uphill, by a mean 1.6 to 1.9 eV a molecule (47% to 57% of the mean size). Their spread doesn't show this error, and how it's shared among the steps is unknown.", "A random 162 steps were searched again on PET-MAD alone, about three times as hard and from another seed. In rev-vdW-DF2 its top was over 0.1 eV lower (about 14% of a typical barrier) in 24, and that much higher in 11. Only 10 of the lower ones were converged saddles that lead to the products, and those were at most 0.5 eV lower.", "As a test of the program alone, VASP made r²SCAN+rVV10 single points on the same structures for 1099 steps of smaller fragments without spin. Its barriers differed from our DFT code's by a mean 0.004 eV (0.6% of their mean size), and by at most 0.03."], "outcome": "In DFT a rough band between a minimum of the reactants and one of the products showed no saddle above both, so the top is the highest minimum on it.", "top_above_the_reactants_eV": {"rev-vdW-DF2": 0.51, "r²SCAN+rVV10": 0.45, "optB88-vdW": 0.56, "RPBE": 0.82, "range": "0.37 eV, 63% of their mean size (0.11 eV without RPBE)"}, "reaction_energy_eV": {"rev-vdW-DF2": 0.54, "r²SCAN+rVV10": 0.55, "optB88-vdW": 0.56, "RPBE": 0.48, "range": "0.08 eV, 15% of their mean size (0.02 eV without RPBE)", "signs": "agree"}, "rates": {"about": "By transition-state theory, at kT/h over the highest in free energy of the top and the two sides, with no tunnelling, diffusion or count of equivalent paths. Where two fragments meet, a constant is per site, and is to be multiplied by both coverages. The adsorbate's atoms vibrate harmonically on a rigid slab, with imaginary modes and those under 50 cm⁻¹ raised to that, which understates the entropy of what is loosely bound.", "°C": [200, 300, 400], "forward": {"rev-vdW-DF2_zero_point_change_to_the_top_eV": 0.01, "rev-vdW-DF2_prefactor_over_the_top_at_300_°C_per_s": "1.6e+12", "log10_rate_constant_per_s": {"rev-vdW-DF2": [6.6, 7.6, 8.4], "r²SCAN+rVV10": [7.1, 8.2, 8.8], "optB88-vdW": [6.1, 7.3, 8.0], "RPBE": [3.4, 5.0, 6.1], "range": [3.7, 3.2, 2.7], "range_without_RPBE": [1.0, 0.9, 0.8]}}, "backward": {"rev-vdW-DF2_zero_point_change_to_the_top_eV": 0.0, "rev-vdW-DF2_prefactor_over_the_top_at_300_°C_per_s": "1.7e+12", "log10_rate_constant_per_s": {"rev-vdW-DF2": [12.5, 12.5, 12.5], "r²SCAN+rVV10": [13.0, 13.1, 13.0], "optB88-vdW": [12.1, 12.2, 12.3], "RPBE": [8.5, 9.2, 9.7], "range": [4.5, 3.9, 3.3], "range_without_RPBE": [0.9, 0.9, 0.7]}}}, "in_rev-vdW-DF2": {"apart": {"Al(Me-amd)Cl*": "Al to 2 Al and 1 Ni; N to 1 Al", "AlCl*": "Al to 2 Al and 2 Ni", "Me-amd*": "N to 1 Al (×2)"}, "along_the_path": {"before": {"eV_against_the_top_on_the_structures_mesh": -0.45, "parting_Al1–N12_Å": 2.02, "bonded": "Al to 2 Al and 2 Ni; N to 1 Al (×2)"}, "top": {"eV_against_the_top_on_the_structures_mesh": 0.0, "parting_Al1–N12_Å": 3.35, "bonded": "Al to 2 Al and 2 Ni; N to 1 Al; N to 1 Al and 1 Ni"}, "after": {"eV_against_the_top_on_the_structures_mesh": 0.0, "parting_Al1–N12_Å": 3.35, "bonded": "Al to 2 Al and 2 Ni; N to 1 Al; N to 1 Al and 1 Ni"}}, "at_the_top": {"bonds_to_the_slab_Å": {"Al1–Ni(s)": [2.33, 2.34], "Al1–Al(s)": [2.7, 2.8], "N6–Al(s)": [1.95], "N12–Al(s)": [2.11], "N12–Ni(s)": [2.26]}, "own_bonds_Å": {"C2–N6": 1.46, "N6–C7": 1.32, "C7–C8": 1.5, "C7–N12": 1.37, "N12–C13": 1.48, "Al1–Cl17": 2.14}, "bader_charge_e": -0.29, "bader_charges_e": {"Al1": 1.38, "C2": 0.31, "N6": -1.37, "C7": 0.99, "C8": 0.02, "N12": -1.28, "C13": 0.29, "Cl17": -0.82}, "work_function_eV": {"clean": 4.89, "with_it": 3.93}, "d_band_centre_of_the_bonded_atoms_when_clean_eV": -1.53, "largest_move_of_a_slab_atom_Å": 0.16, "wavenumbers_cm-1": "48 51 76 83 105 109 138 166 172 185 204 211 220 240 285 328 365 425 522 525 553 600 809 945 1002 1019 1077 1087 1097 1127 1138 1319 1353 1377 1398 1403 1414 1429 1431 1447 1454 1528 2846 2903 2926 2959 2960 2972 2991 3010 3076", "structure_Å": "Al1 0.00 0.00 1.73; C2 -0.87 -4.02 2.90; H3 -0.69 -5.05 3.25; H4 -1.79 -4.02 2.30; H5 -1.03 -3.36 3.77; N6 0.22 -3.54 2.05; C7 1.35 -3.12 2.60; C8 1.66 -3.38 4.04; H9 1.69 -2.44 4.62; H10 0.93 -4.05 4.50; H11 2.65 -3.85 4.13; N12 2.27 -2.47 1.81; C13 3.46 -2.00 2.54; H14 4.07 -1.38 1.86; H15 3.18 -1.36 3.40; H16 4.10 -2.83 2.88; Cl17 0.01 -0.12 3.86; Al(s) -1.65 1.17 -0.07; Al(s) 1.85 -1.31 0.09; Ni(s) -0.72 -1.17 -0.17; Ni(s) 0.96 1.08 -0.09; Al(s) 0.02 -3.60 0.11; Ni(s) 2.66 -3.63 -0.08"}}, "notes": ["In rev-vdW-DF2, r²SCAN+rVV10 the top lies below the reactants or the products, so the barrier is only the rise to the higher of those."], "run_times": ["a search for a fragment's poses with the learned potential PET-MAD (81 atoms): 889 s on 16 vCPUs (AMD EPYC).", "a search for a step's saddles with the learned potential PET-MAD (81 atoms): 1,231 s on 16 vCPUs (AMD EPYC).", "rev-vdW-DF2 search for a saddle and its ends in our DFT code, with the learned potential PET-MAD choosing the steps (81 atoms): 994 s on 16 vCPUs (AMD EPYC).", "rev-vdW-DF2 relaxation of a slab in our DFT code (64 atoms): 23 s on 16 vCPUs (AMD EPYC).", "rev-vdW-DF2 single point on a slab in our DFT code, with a search for lower electronic states, 3 runs (64 to 81 atoms): 12 to 294 s each on 16 vCPUs (AMD EPYC).", "r²SCAN+rVV10 single point on a slab in our DFT code, with a search for lower electronic states, 2 runs (64 to 81 atoms): 68 to 161 s each on 16 vCPUs (AMD EPYC).", "optB88-vdW single point on a slab in our DFT code, with a search for lower electronic states, 2 runs (64 to 81 atoms): 25 to 50 s each on 16 vCPUs (AMD EPYC).", "RPBE single point on a slab in our DFT code, with a search for lower electronic states, 2 runs (64 to 81 atoms): 17 to 44 s each on 16 vCPUs (AMD EPYC).", "searches for saddles and their ends with a learned potential, and not DFT (81 atoms): 29 s on one shared H100.", "rev-vdW-DF2 force constants of an adsorbate by finite differences in our DFT code, 3 runs (81 atoms): 383 to 484 s each on 16 vCPUs (AMD EPYC)."]}